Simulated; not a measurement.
{"formula": "Sr2(NO3)(OH)3", "space_group": "P-62m", "property": "elastic stiffness", "method": {"name": "r²SCAN, from the stresses under strains of about 1% with the atoms relaxed, at 0 K", "program": "dft", "known_error": "In our tests of r²SCAN on semiconductors and insulators without moments, the bulk modulus was typically 6% from the measured one (167 crystals), and the shear modulus 4%, mostly too high (57)."}, "notes": ["The constants are the independent ones, in Voigt's notation, with x along a and y in the plane of a and b.", "The first three moduli are a polycrystal's, as Hill's means of Reuss's and Voigt's bounds, and they give the sound speeds and the Debye temperature. The hydrostatic bulk modulus is a single crystal's, in the limit of zero pressure. The minimum conductivity is Cahill's estimate of what vibrations alone would carry in the same solid fully disordered, at high temperature, and isn't the crystal's.", "An elastically stable crystal can still have unstable vibrations.", "The remaining notes are on the crystal's structure and ground state.", "The gap in r²SCAN is typically 20 to 30% too narrow, by our tests."], "structure": {"cell": {"a": 6.596, "c": 3.555}, "sites": [["Sr", "2c", "1/3", "2/3", 0], ["N", "1a", 0, 0, 0], ["H", "3g", 0.3082, 0, 0.5], ["O", "3f", 0.8102, 0, 0], ["O", "3g", 0.4543, 0, 0.5]], "relaxed_in": "r²SCAN", "starting_structure": "a measured one from the Crystallography Open Database"}, "values": {"bulk_modulus_GPa": 60.8, "shear_modulus_GPa": 20.9, "young_modulus_GPa": 56.3, "poisson_ratio": 0.35, "elastically_stable": true, "elastic_constants_GPa": {"C11": 98.6, "C12": 52.7, "C13": 32.4, "C33": 116, "C44": 13.1}, "density_g_per_cm3": 3.57, "hydrostatic_bulk_modulus_GPa": 60.8, "bulk_modulus_bounds_GPa": [60.8, 60.8], "shear_modulus_bounds_GPa": [19.0, 22.8], "universal_anisotropy_index": 1.0, "bulk_over_shear_modulus": 2.91, "young_moduli_along_x_y_z_GPa": [68.3, 68.3, 102], "linear_compressibilities_along_x_y_z_per_TPa": [5.4, 5.4, 5.63], "longitudinal_sound_speed_km_per_s": 4.98, "transverse_sound_speed_km_per_s": 2.42, "mean_sound_speed_km_per_s": 2.72, "debye_temperature_K": 362, "minimum_lattice_thermal_conductivity_W_per_m_K": 1.1}, "ground_state": {"method": "r²SCAN", "program": "dft", "energy_above_hull_meV_per_atom": 0, "magnetic_order": "none"}, "run_times": {"this_property": ["r²SCAN relaxation in a fixed cell for the elastic constants, 3 runs (12 atoms, 200 k-points): from 12 s (1 step) to 17 s (4 steps) on 4 vCPUs (AMD EPYC), summing to 44 s.", "r²SCAN relaxation in a fixed cell for the elastic constants, 2 runs (12 atoms, 200 k-points, 7 steps): 19 to 20 s each on 16 vCPUs (AMD EPYC).", "Together these used 13 vCPU-minutes."]}}